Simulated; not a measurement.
{"material": "Ni3Sb", "structure_type": "space group Pmmn", "space_group": "Pmmn (59)", "method": "Plane-wave PAW DFT, on a perfect, fully ordered crystal. r²SCAN, PBEsol and RPBE each relaxed it at 0 K within its space group, and searched its primitive cell for a lower electronic or magnetic state. Each keeps its own lattice. The main method is r²SCAN, whose lattice and moments any further method takes, with no such search. Spin–orbit coupling is left out unless it's named. The linearised Boltzmann equation was solved with harmonic phonons and their couplings from density-functional perturbation theory. It leaves out thermal expansion, anharmonicity, defects, and scattering by other electrons or by spins. A mean resistivity is that of the mean conductivity. A mean free path is the Fermi surface's ρλ over the resistivity, unless it's weighted by the current.", "lab_check": "This method missed its lab check. At room temperature the main method differed from the measured phonon-limited resistivities of 10 compounds by a factor of 1.6 on average (7 too low). Studies of one compound can differ by 70%. It differed from 16 less certain values, most of which include defects' resistance, by a factor of 1.9 on average (15 too low).", "conventional_cell_by_method": {"r²SCAN": {"a_A": 4.2447, "b_A": 5.2729, "c_A": 4.479}, "PBEsol": {"a_A": 4.22, "b_A": 5.2511, "c_A": 4.4795}, "RPBE": {"a_A": 4.3224, "b_A": 5.3793, "c_A": 4.5904}}, "primitive_cell_in_r²SCAN": {"vectors_A": [[4.2447, 0.0, 0.0], [0.0, 5.2729, 0.0], [0.0, 0.0, 4.479]], "fractional_sites": [["Ni", 0.0, 0.0, 0.1851], ["Ni", 0.5, 0.5, 0.8149], ["Ni", 0.0, 0.7504, 0.6731], ["Ni", 0.0, 0.2496, 0.6731], ["Ni", 0.5, 0.2504, 0.3269], ["Ni", 0.5, 0.7496, 0.3269], ["Sb", 0.0, 0.5, 0.179], ["Sb", 0.5, 0.0, 0.821]]}, "by_method": {"r²SCAN": {"resistivity_uohm_cm": {"295 K": {"along a": 8.84, "along b": 15.0, "along c": 11.6, "mean": 11.3}, "373 K": {"along a": 11.4, "along b": 19.3, "along c": 14.8, "mean": 14.5}, "673 K": {"along a": 21.0, "along b": 35.0, "along c": 27.4, "mean": 26.6}}, "at_295_K": {"mean_free_path_nm": {"along a": 7.71, "along b": 7.54, "along c": 7.57}, "current_weighted_mean_free_path_nm": {"along a": 8.14, "along b": 8.17, "along c": 8.03}}, "on_the_0_K_Fermi_surface": {"electron_phonon_coupling": 0.227, "transport_coupling": {"along a": 0.267, "along b": 0.243, "along c": 0.258}, "log_mean_phonon_meV": 16.3, "squared_plasma_energy_eV2": {"along a": 33.8, "along b": 17.9, "along c": 24.9}}}, "PBEsol": {"resistivity_uohm_cm": {"295 K": {"along a": 8.39, "along b": 15.0, "along c": 11.3, "mean": 10.9}, "373 K": {"along a": 10.8, "along b": 19.3, "along c": 14.6, "mean": 14.1}, "673 K": {"along a": 20.0, "along b": 35.3, "along c": 27.1, "mean": 26.1}}, "at_295_K": {"mean_free_path_nm": {"along a": 8.09, "along b": 7.79, "along c": 7.85}, "current_weighted_mean_free_path_nm": {"along a": 8.52, "along b": 8.39, "along c": 8.31}}, "on_the_0_K_Fermi_surface": {"electron_phonon_coupling": 0.207, "transport_coupling": {"along a": 0.241, "along b": 0.225, "along c": 0.236}, "log_mean_phonon_meV": 16.7, "squared_plasma_energy_eV2": {"along a": 32.1, "along b": 16.4, "along c": 23.2}}}, "RPBE": {"resistivity_uohm_cm": {"295 K": {"along a": 10.8, "along b": 19.9, "along c": 14.6, "mean": 14.2}, "373 K": {"along a": 13.8, "along b": 25.4, "along c": 18.8, "mean": 18.2}, "673 K": {"along a": 25.6, "along b": 46.1, "along c": 34.7, "mean": 33.5}}, "at_295_K": {"mean_free_path_nm": {"along a": 6.6, "along b": 6.23, "along c": 6.42}, "current_weighted_mean_free_path_nm": {"along a": 6.96, "along b": 6.73, "along c": 6.8}}, "on_the_0_K_Fermi_surface": {"electron_phonon_coupling": 0.226, "transport_coupling": {"along a": 0.265, "along b": 0.247, "along c": 0.259}, "log_mean_phonon_meV": 14.8, "squared_plasma_energy_eV2": {"along a": 27.8, "along b": 13.8, "along c": 20.0}}}, "r²SCAN with spin–orbit coupling": {"resistivity_uohm_cm": {"295 K": {"along a": 9.08, "along b": 15.7, "along c": 11.9, "mean": 11.6}, "373 K": {"along a": 11.7, "along b": 20.2, "along c": 15.3, "mean": 15.0}, "673 K": {"along a": 21.5, "along b": 36.5, "along c": 28.1, "mean": 27.4}}, "at_295_K": {"mean_free_path_nm": {"along a": 7.56, "along b": 7.39, "along c": 7.4}, "current_weighted_mean_free_path_nm": {"along a": 7.99, "along b": 8.0, "along c": 7.85}}, "on_the_0_K_Fermi_surface": {"electron_phonon_coupling": 0.228, "transport_coupling": {"along a": 0.266, "along b": 0.245, "along c": 0.259}, "log_mean_phonon_meV": 16.3, "squared_plasma_energy_eV2": {"along a": 32.9, "along b": 17.2, "along c": 24.2}}}}, "mean_resistivity_at_295_K": {"range_across_methods_as_percent_of_their_mean": 27.0, "over_copper's_in_the_same_functional": {"r²SCAN": 6.8, "PBEsol": 6.75, "RPBE": 7.62, "r²SCAN with spin–orbit coupling": 7.02}}, "convergence_in_r²SCAN_at_295_K": {"meshes": {"electrons": [15, 12, 12], "phonons": [3, 3, 3], "scattering": [16, 12, 12]}, "compared_with": "only a scattering mesh of half the divisions", "largest_change_of_the_resistivity_along_an_axis_percent": -0.6}, "run_times": ["r²SCAN relaxation of the crystal, with a search for lower electronic states, in the DFT code (8 atoms): 118 s on 32 vCPUs (AMD EPYC).", "PBEsol relaxation of the crystal, with a search for lower electronic states, in the DFT code (8 atoms): 52 s on 32 vCPUs (AMD EPYC).", "RPBE relaxation of the crystal, with a search for lower electronic states, in the DFT code (8 atoms): 250 s on 32 vCPUs (Intel Xeon).", "r²SCAN phonons and phonon-limited resistivity, in the DFT code, 2 runs (8 atoms): 127 to 138 s each on one H100.", "PBEsol phonons and phonon-limited resistivity, in the DFT code, 2 runs (8 atoms): 90 to 91 s each on one H100.", "RPBE phonons and phonon-limited resistivity, in the DFT code, 2 runs (8 atoms): 87 to 105 s each on one H100.", "r²SCAN with spin–orbit coupling phonons and phonon-limited resistivity, in the DFT code, 2 runs (8 atoms): 564 to 672 s each on one H100."]}